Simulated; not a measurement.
{"formula": "BaCu2O2", "space_group": "I4_1/amd", "property": "relaxed structure and formation energy", "method": {"name": "r²SCAN", "program": "dft", "known_error": "On oxides and halides in our tests, it missed measured formation enthalpies by 0.07 eV per atom and volumes by 1% on average. Its competing phases and elements may have used one too. Put on one zero, their energies agreed within 0.13 meV per atom in nine of ten, but about one magnetic run in fifty ended in another state."}, "notes": ["A learned potential took the relaxation's first steps, and DFT finished it. No distortion of lower symmetry was looked for, except any that an order of spins or orbitals brings, so the crystal may be unstable against one.", "The hull is built from a list of measured and predicted phases of these elements, in the same method. Most of those were relaxed by a learned potential and then loosely by DFT, which in a few left the potential's cell as it was.", "In our tests the cohesive energies of 22 transition metals missed by 0.4 eV per atom on average, and a compound carries its elements' errors in proportion.", "The formation energy is relative to bcc Ba, fcc Cu and O₂ molecules.", "Our list of phases has no other structure of this formula, so none was compared.", "r²SCAN binds monovalent Cu in oxides too weakly against divalent Cu and the metal, by about 0.1 eV for each Cu atom in our test against measurement. So it makes Cu₂O unstable against CuO and Cu, though the real one is stable.", "r²SCAN puts Cu's and Ag's filled d levels too high, so such a compound's gap is typically 0.8 to 1.5 eV too narrow, and can close."], "values": {"formation_energy_eV_per_atom": -1.495, "energy_above_hull_meV_per_atom": 0, "cohesive_energy_eV_per_atom": 4.6, "band_gap_eV": 1.58, "gap_is_direct": true, "least_direct_gap_eV": 1.58, "density_g_per_cm3": 5.98, "volume_Å3_per_atom": 16.47, "magnetic_order": "none", "dimensions_of_bonding": 3, "is_polar": false, "nearest_neighbours_Å": {"Cu–O": 1.83, "Ba–O": 2.63}, "neighbours": {"Ba": "6 O (2 at 2.63 and 4 at 2.87 Å) [BaO₆ octahedron]", "Cu": "2 O at 1.83 Å (180° apart) and 2 Cu at 2.86 Å", "O": "2 Cu at 1.83 Å (103° apart) and 3 Ba (1 at 2.63 and 2 at 2.87 Å)"}, "shortest_distances_of_other_pairs_Å": {"Ba–Cu": 3.44, "Ba–Ba": 3.81}, "lowest_mixture_of_other_formulas": [{"formula": "BaCuO2", "space_group": "Cmcm", "share_of_atoms": 0.8, "formation_energy_eV_per_atom": -1.864, "structure_is_from": "the Materials Project"}, {"formula": "Cu", "share_of_atoms": 0.2}], "energy_above_that_mixture_meV_per_atom": -4}, "measured": ["Measured at an unlisted temperature: a = 5.722 Å and c = 10.064 Å (Zeitschrift für Naturforschung B 27, 296, 1972; COD 2002215). The relaxed volume is 0.1% smaller. In the measured cell, the relaxed fractional coordinates put every atom within 0.03 Å of its measured place.", "Measured: volume 16.48 Å³/atom (diffraction)."], "structure": {"origin_choice": 2, "cell": {"a": 5.729, "c": 10.033}, "sites": [["Ba", "4a", 0, 0.75, 0.125], ["Cu", "8d", 0, 0, 0.5], ["O", "8e", 0, 0.25, 0.1372]], "relaxed_in": "r²SCAN", "before_relaxation": {"source": "a measured one from the Crystallography Open Database", "space_group": "I4_1/amd", "origin_choice": 2, "cell": {"a": 5.722, "c": 10.064}, "sites": [["Ba", "4a", 0, 0.75, 0.125], ["Cu", "8d", 0, 0, 0.5], ["O", "8e", 0, 0.25, 0.135]]}}, "notes_on_the_results": {"notes": ["Through its 6 O, Ba shares edges with 4 Ba, and corners with 4 Ba (Ba–O–Ba 175°). That count leaves out Cu.", "The relaxed crystal is itself among the listed phases, one from the Materials Project, and the Materials Project or the COD lists a sample in its space group.", "No moments survive from a start with parallel spins.", "The band gap is direct, at Γ."]}, "run_times": {"relaxation_and_ground_state": ["r²SCAN single point, 2 runs (10 atoms): 9 s (75 k-points, spin-polarised) and 14 s (245 k-points) on 4 vCPUs (Intel Xeon).", "r²SCAN relaxation (10 atoms, 75 k-points, 4 steps): 8 s on 4 vCPUs (Intel Xeon Platinum 8375C).", "r²SCAN single point with band energies, 2 runs (10 atoms, 75 k-points): 5 s (bands at 3 k-points) and 8 s (bands at 59 k-points) on 4 vCPUs.", "Together these used 2.9 vCPU-minutes."]}}